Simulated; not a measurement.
{"formula": "MgScSe2", "space_group": "P-3m1", "property": "relaxed structure and formation energy", "method": {"name": "r²SCAN", "program": "dft", "known_error": "On compounds other than oxides and halides in our tests, it missed measured formation enthalpies by 0.06 eV per atom and volumes by 1.6% on average. Its competing phases and elements may have used any of our builds. Put on one zero, their energies agreed within 0.13 meV per atom in nine of ten, but about one magnetic run in fifty ended in another state."}, "notes": ["A learned potential took the relaxation's first steps, and DFT finished it. No distortion of lower symmetry was looked for, except any that an order of spins or orbitals brings, so the crystal may be unstable against one.", "The hull is built from a list of measured and predicted phases of these elements, in the same method. Most of those were relaxed by a learned potential and then loosely by DFT, which in a few left the potential's cell as it was.", "In our tests the cohesive energies of 22 transition metals missed by 0.4 eV per atom on average, and a compound carries its elements' errors in proportion.", "The states at the Fermi level are averaged over about 0.1 eV.", "A label such as Mg1 counts that element's sites, in the structure's order.", "Our list of phases has no other structure of this formula, so none was compared."], "structure": {"cell": {"a": 3.854, "c": 19.072}, "sites": [["Mg", "1a", 0, 0, 0], ["Mg", "2d", "1/3", "2/3", 0.166], ["Sc", "1b", 0, 0, 0.5], ["Sc", "2d", "1/3", "2/3", 0.6619], ["Se", "2c", 0, 0, 0.2488], ["Se", "2d", "1/3", "2/3", 0.4177], ["Se", "2d", "1/3", "2/3", 0.9169]], "relaxed_in": "r²SCAN", "before_relaxation": {"source": "a calculated one from the Alexandria database", "space_group": "P-3m1", "cell": {"a": 3.88, "c": 19.124}, "sites": [["Mg", "1a", 0, 0, 0], ["Mg", "2d", "1/3", "2/3", 0.166], ["Sc", "1b", 0, 0, 0.5], ["Sc", "2d", "1/3", "2/3", 0.6605], ["Se", "2c", 0, 0, 0.2499], ["Se", "2d", "1/3", "2/3", 0.4181], ["Se", "2d", "1/3", "2/3", 0.9166]]}}, "values": {"formation_energy_eV_per_atom": -1.619, "energy_above_hull_meV_per_atom": 38, "cohesive_energy_eV_per_atom": 4.32, "band_gap_eV": 0.0, "states_at_fermi_level_per_eV_per_atom": 0.35, "unenhanced_sommerfeld_coefficient_mJ_per_K2_per_mol_of_atoms": 0.84, "density_g_per_cm3": 4.61, "volume_Å3_per_atom": 20.44, "magnetic_order": "none", "dimensions_of_bonding": 3, "is_polar": false, "nearest_neighbours_Å": {"Sc–Se": 2.69, "Mg–Se": 2.73}, "neighbours": {"Mg1 and Mg2": "6 Se at 2.73 Å [MgSe₆ octahedron]", "Sc1 and Sc2": "6 Se at 2.69 to 2.80 Å [ScSe₆ octahedron]", "Se1": "3 Mg at 2.73 Å and 3 Sc at 2.80 Å", "Se2": "6 Sc (3 at 2.69 and 3 at 2.72 Å)", "Se3": "6 Mg at 2.73 Å"}, "shortest_distances_of_other_pairs_Å": {"Sc–Sc": 3.81, "Mg–Mg": 3.85, "Mg–Sc": 3.97}, "lowest_mixture_of_other_formulas": [{"formula": "Sc5Se6", "space_group": "C2/m", "share_of_atoms": 0.55, "formation_energy_eV_per_atom": -1.941, "structure_is_from": "Alexandria"}, {"formula": "MgSe", "space_group": "P6_3mc", "share_of_atoms": 0.4, "formation_energy_eV_per_atom": -1.473, "structure_is_from": "the Materials Project"}, {"formula": "Mg", "share_of_atoms": 0.05}], "energy_above_that_mixture_meV_per_atom": 38}, "notes_on_the_results": {"notes": ["Through its 6 Se, Mg1 shares edges with 12 Mg, and corners with 6 Mg (Mg–Se–Mg 180°). Through its 6 Se, Mg2 shares edges with 9 Mg and 3 Sc, and corners with 3 Mg (Mg–Se–Mg 180°) and 3 Sc. Through its 6 Se, Sc1 shares edges with 12 Sc, and corners with 6 Sc (Sc–Se–Sc 179°). Through its 6 Se, Sc2 shares edges with 3 Mg and 9 Sc, and corners with 3 Mg and 3 Sc (Sc–Se–Sc 179°).", "The formation energy is relative to hcp Mg, hcp Sc (ferromagnetic in r²SCAN, unlike the real metal; the moments lower that metal by about 40 meV per Sc atom) and trigonal Se.", "The MgSe in the mixture lies 11 meV per atom below a measured form, which is in space group Fm-3m (COD 9008673).", "No lower state came from starting with parallel or opposed spins."]}, "run_times": {"relaxation_and_ground_state": ["The learned potential PET-MAD, first guess at the structure, which DFT may not use (12 atoms): 13 s on 4 vCPUs (AMD EPYC).", "r²SCAN single point, 8 runs (12 atoms): from 11 s (36 k-points, spin-polarised) to 29 s (441 k-points) on 4 vCPUs (AMD EPYC), summing to 2.2 min.", "r²SCAN single point, 3 runs (24 atoms, spin-polarised, light settings): from 11 s (81 k-points) to 18 s (100 k-points) on 16 vCPUs (AMD EPYC), summing to 47 s.", "r²SCAN relaxation (12 atoms, 200 k-points, 5 steps): 8 s on 16 vCPUs (AMD EPYC).", "r²SCAN single point with band energies (12 atoms, 200 k-points, bands at 115 k-points): 9 s on 16 vCPUs (AMD EPYC).", "Together these used 27 vCPU-minutes."]}}